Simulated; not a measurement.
{"formula": "TaNb3V4O20", "space_group": "Pm", "property": "spin–orbit splittings at the band edges", "method": {"name": "r²SCAN with spin–orbit coupling", "program": "dft", "known_error": "In our tests on 11 semiconductors with no atom heavier than tellurium, r²SCAN's split-off energies were typically 5% under the measured ones (in Carrier and Wei, arXiv:cond-mat/0403409), while its gaps are usually too narrow, and its spin splittings have had only one test against measurement (Sakano et al., arXiv:1205.3005)."}, "notes": ["The bands, and so the gap, were made self-consistent with spin–orbit coupling, with no atom moved.", "Coordinates of k are in the reciprocal axes of the conventional cell.", "The remaining notes are on the crystal's structure and ground state.", "In our tests on thirteen oxides of pentavalent V, the gap in r²SCAN was from 13% narrower than the measured one to 30% wider, and more often wider."], "structure": {"cell": {"a": 6.979, "b": 5.555, "c": 11.901, "beta": 90.07}, "sites": [["Ta", "1a", -0.0009, 0, 0.0021], ["Nb", "1a", 0.1835, 0, 0.5017], ["Nb", "1b", 0.4964, 0.5, 0.384], ["Nb", "1b", 0.6854, 0.5, 0.8844], ["V", "1a", 0.3687, 0, 0.7888], ["V", "1a", 0.8095, 0, 0.2883], ["V", "1b", 0.3103, 0.5, 0.0967], ["V", "1b", 0.869, 0.5, 0.5969], ["O", "1a", 0.0158, 0, 0.3663], ["O", "1a", 0.1601, 0, 0.8655], ["O", "1a", 0.3123, 0, 0.6467], ["O", "1a", 0.8681, 0, 0.1472], ["O", "1b", 0.3666, 0.5, 0.2377], ["O", "1b", 0.5166, 0.5, 0.0204], ["O", "1b", 0.6618, 0.5, 0.5191], ["O", "1b", 0.8104, 0.5, 0.7382], ["O", "2c", 0.1817, 0.2502, 0.0658], ["O", "2c", 0.339, 0.2501, 0.4422], ["O", "2c", 0.4958, 0.2486, 0.8198], ["O", "2c", 0.6811, 0.2489, 0.3185], ["O", "2c", 0.839, 0.2501, 0.943], ["O", "2c", 0.997, 0.2513, 0.5667]], "relaxed_in": "r²SCAN", "starting_structure": "a calculated one from the Materials Project"}, "values": {"r²SCAN_gap_without_the_coupling_eV": 2.38, "r²SCAN_gap_with_the_coupling_eV": 2.37, "valence_top_at": "zone-boundary point k = (0.5, 0, −0.5)", "conduction_bottom_at": "Γ", "valence_spin_splitting_meV": 0, "valence_spin_splitting_coefficient_α_eV_Å": "under 0.05", "conduction_spin_splitting_meV": 0, "conduction_spin_splitting_coefficient_α_eV_Å": "under 0.05"}, "ground_state": {"method": "r²SCAN", "program": "dft", "energy_above_hull_meV_per_atom": 0, "magnetic_order": "none"}, "notes_on_the_results": {"notes": ["Without the coupling, neither edge is a threefold level that lies clear of the other bands, so no split-off energy is given.", "Spins at the valence edge: the band's two branches lie within 1 meV of each other. Near the zone-boundary point k = (0.5, 0, −0.5) they have no splitting that is linear in k, or one with a coefficient under 0.05 eV Å.", "Spins at the conduction edge: the band's two branches lie within 1 meV of each other. Near Γ they have no splitting that is linear in k, or one with a coefficient under 0.05 eV Å. The fit gives about 0.012, which is too small to be resolved here."]}, "run_times": {"this_property": ["r²SCAN+SOC single point with band energies (28 atoms, 24 k-points, with a search for the band edges over many further k-points): 2.3 min on 16 vCPUs (Intel Xeon)."]}}